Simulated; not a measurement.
{"formula": "BaHoAuTe3", "space_group": "Cmcm", "property": "effective masses", "method": {"name": "r²SCAN+rVV10 without spin–orbit coupling or phonons, as the bare bands' conductivity masses, averaged over each edge's carriers at 300 K", "program": "Our DFT code and BoltzTraP2 26.3.1", "known_error": "We have no test with 4f electrons in the core, and in our tests against HSE06 with spin–orbit coupling, r²SCAN's mean masses were 8% off for the electrons of 12 semiconductors and 13% off for the holes of nine, which were mostly too light."}, "notes": ["A carrier's mass is the harmonic mean over directions.", "The distance to the next band is the least at one k-point, among the states within 0.1 eV of the edge.", "Spin–orbit coupling on its heavy atoms can change the masses markedly.", "Real 4f levels, which are left out, can lie within the gap, and then take the place of a band edge.", "Coordinates of k are in the reciprocal axes of the conventional cell.", "The remaining notes are on the crystal's structure and ground state.", "Ho is calculated as trivalent, with its 4f electrons held in the core, so their moment and levels are left out. Its PAW file is pslibrary's, regenerated with an added f projector that was set by agreement with VASP.", "Without spin–orbit coupling, a narrow gap in r²SCAN+rVV10 of a compound of Sb, Te, Hg or Tl can be too wide as well as too narrow.", "With spin–orbit coupling a gap in r²SCAN+rVV10 is usually too narrow, so it needn't be nearer the real one than the gap without.", "The ground state's values with spin–orbit coupling are our DFT code's without it, plus the changes that VASP finds in r²SCAN, since our DFT code can't add it with our PAW files that hold 4f electrons in the core."], "caution": "The crystal's structure or ground state is in some doubt; see the notes after the results.", "values": {"electron_mass_mₑ": 0.67, "electron_masses_by_direction_mₑ": {"along a": 0.33, "along c": 1.2, "along b": 1.7}, "electron_density_of_states_mass_mₑ": 0.97, "effective_density_of_conduction_states_at_300_K_per_cm3": 2.4e+19, "conduction_bottom_at": "zone-boundary point k = (0, 1, 0)", "distance_to_the_next_conduction_band_eV": 0.1, "hole_mass_mₑ": 0.37, "hole_masses_by_direction_mₑ": {"along a": 0.18, "along c": 0.69, "along b": 0.87}, "hole_density_of_states_mass_mₑ": 0.44, "effective_density_of_valence_states_at_300_K_per_cm3": 7.3e+18, "valence_top_at": "Γ", "distance_to_the_next_valence_band_eV": 0.1}, "structure": {"cell": {"a": 4.438, "b": 14.913, "c": 11.357}, "sites": [["Ba", "4c", 0, 0.2419, 0.25], ["Ho", "4a", 0, 0, 0], ["Au", "4c", 0, 0.5363, 0.25], ["Te", "4c", 0, 0.9216, 0.25], ["Te", "8f", 0, 0.3605, 0.5493]], "relaxed_in": "r²SCAN+rVV10", "starting_structure": "a calculated one from the Alexandria database"}, "ground_state": {"method": "r²SCAN+rVV10", "program": "our DFT code", "energy_above_hull_meV_per_atom": 0, "magnetic_order_without_4f_moments": "none"}, "notes_on_the_results": {"notes": ["The remaining notes are on the crystal's structure and ground state.", "The ground state's band edges weren't searched for again with spin–orbit coupling, so its gap with that may be too wide."]}, "run_times": {"this_property": ["Our DFT code, r²SCAN+rVV10 single point with band energies, 6 runs (12 atoms, 80 k-points): from 14 s (bands at 57 k-points) to 36 s (bands at 98 k-points) on 16 vCPUs (Intel Xeon), summing to 2.4 min.", "BoltzTraP2, band interpolation and Boltzmann transport (12 atoms, 5 bands, 358 irreducible k-points): 21 s on 4 vCPUs (AMD EPYC).", "Together these used 39 vCPU-minutes."]}}